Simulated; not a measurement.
{"formula": "BaAg2ZnAl", "space_group": "Imm2", "property": "plasma frequency and Fermi velocity", "method": {"name": "r²SCAN", "program": "The DFT code and BoltzTraP2 26.3.1", "known_error": "In our tests on 28 metals, its plasma frequencies missed the measured ones by 13% in the median and were mostly too high, most of all in the magnets Fe and FeSn, at 1.7 and 2.6 times the measured."}, "notes": ["BoltzTraP2 interpolated the bands from 308 irreducible k-points. The sums over the Fermi surface are at 300 K, without spin–orbit coupling. The plasma frequency is Drude's, unscreened. All electrons are taken to have one mean free path λ, which isn't calculated. Correlations that make electrons heavier are left out."], "values": {"plasma_frequency_eV": 4.78, "rms_fermi_velocity_1e5_m_per_s": 6.59, "resistivity_times_mean_free_path_1e-16_ohm_m2": 15.3, "lowest_plasma_frequency_eV": 3.48, "highest_plasma_frequency_eV": 5.57, "resistivity_times_mean_free_path_along_best_axis_1e-16_ohm_m2": 11.6, "resistivity_times_mean_free_path_along_worst_axis_1e-16_ohm_m2": 28.4}, "structure": {"cell": {"a": 4.511, "b": 4.596, "c": 11.337}, "sites": [["Ba", "2a", 0, 0, 0], ["Ag", "2a", 0, 0, 0.3819], ["Ag", "2b", 0, 0.5, 0.2433], ["Zn", "2a", 0, 0, 0.6255], ["Al", "2b", 0, 0.5, 0.7484]], "relaxed_in": "r²SCAN", "starting_structure": "a calculated one from the Alexandria database"}, "ground_state": {"method": "r²SCAN", "program": "dft", "energy_above_hull_meV_per_atom": 91, "magnetic_order": "none"}, "notes_on_the_results": {"notes": ["The plasma frequency is 5.57 eV along a, 5.05 along b and 3.48 along c, with a root mean square of 4.78. On their own k-mesh, these sums have 0.47 states per eV and atom at the Fermi level.", "The resistivity times λ is 11.6 × 10⁻¹⁶ Ω m² along a, 13.3 along b and 28.4 along c, with a harmonic mean of 15.3."]}, "run_times": {"this_property": ["r²SCAN single point with band energies, 3 runs (5 atoms, 432 k-points): from 33 s (bands at 110 k-points) to 2.0 min (bands at 320 k-points) on 4 vCPUs (Intel Xeon), summing to 3.5 min.", "BoltzTraP2, band interpolation and Boltzmann transport, 2 runs (5 atoms, 4 bands): 6 s (110 irreducible k-points) and 7 s (308 irreducible k-points) on 4 vCPUs (AMD EPYC).", "Together these used 15 vCPU-minutes."]}}